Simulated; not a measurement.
{"formula": "Sc6NbAl5", "space_group": "Immm", "property": "altermagnetism and spin splitting", "method": {"name": "r²SCAN", "program": "dft", "known_error": "Its classing of a given order agreed with a second analysis for all 137 antiferromagnets in our tests, so it is as sure as the calculated order and structure."}, "notes": ["In the calculated order, spins are parallel out to 4.78 Å, and opposed in all of the Nb–Nb pairs at 6.82 Å and in 2/3 at 8.33 Å. The real crystal's pattern can be another.", "The remaining notes are on the crystal's structure and ground state.", "r²SCAN can give a metal moments that are too large, or that the real one lacks, and can choose the wrong order."], "caution": "The crystal's structure or ground state is in some doubt; see the notes after the results.", "structure": {"cell": {"a": 4.782, "b": 6.815, "c": 14.438}, "sites": [["Sc", "4g", 0, 0.2521, 0], ["Sc", "8l", 0, 0.2484, 0.3324], ["Nb", "2b", 0, 0.5, 0.5], ["Al", "2c", 0.5, 0.5, 0], ["Al", "4i", 0, 0, 0.1583], ["Al", "4j", 0.5, 0, 0.3336]], "relaxed_in": "r²SCAN", "starting_structure": "a calculated one from the Alexandria database"}, "values": {"is_altermagnet": false, "largest_spin_moment_within_a_sphere_μB": 0.77}, "ground_state": {"method": "r²SCAN", "program": "dft", "energy_above_hull_meV_per_atom": 27, "magnetic_order": "antiferromagnetic", "kind_of_order_is_decided_in_this_method": false}, "notes_on_the_results": {"notes": ["It isn't an altermagnet, since a translation takes one spin's atoms to the other's, which makes the two spins' bands the same at every k-point. None of the orders that were searched is one.", "The remaining notes are on the crystal's structure and ground state.", "The magnetic order is undecided, since the lowest states are too close to rank with confidence."]}}